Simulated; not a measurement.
{"formula": "Sr3(SeO3)2Cl2", "space_group": "C2", "property": "orbital make-up of the electronic states", "method": {"name": "r²SCAN, with Löwdin's projections of the states", "program": "our DFT code", "known_error": "In our tests on 61 crystals, our DFT code and VASP agreed within 0.05 eV on a centre and 1 point on a share nine times in ten, but another choice of orbitals often changes a share by 10 to 60% of itself, and typically moves a centre by 0.1 eV, or by 0.3 for an early metal's d and 0.7 for a metal's p."}, "notes": ["Our DFT code projects the states on free atoms' orbitals, made orthogonal by Löwdin's method, and our own script averages over energy, so counts and shares are approximate.", "A shell's centre is the mean energy of the middle 80% of its filled states, over all its element's atoms, and its marks are the means around their 10% and 90% points. Its count includes its share of the bonds, so a formally empty shell has one too.", "What a shell has below the lowest energy that is counted, as in the 2s bands of N, O and F, is left out, so its count can be short.", "Energies are from the valence-band top, and states are counted down to −12 eV. A shell may have gaps between its marks, so its centre is a mean and needn't be a level. Weight in a distant band can pull a mark far out, and the centre too.", "The shares of the highest filled and the lowest empty state are means over any states that are degenerate with them. Those within 0.3 eV can differ, since a flatter band nearby can outweigh that state.", "The rest of the states lies in shells that aren't named, such as most elements' outer s, or in no orbital, as between the atoms. Most metals' empty p shells aren't projected on, so their neighbours' counts and shares take in part of that weight.", "The empty d shell of Sr is projected on for the shares, and not for the counts.", "The d shell of Sr is wide enough to take in part of the neighbours' states, so its weight in the filled states can be too high.", "These states are calculated without spin–orbit coupling, which would split Se 4p.", "The remaining notes are on the crystal's structure and ground state.", "The gap in r²SCAN is typically 20 to 30% too narrow, by our tests."], "structure": {"cell": {"a": 13.218, "b": 5.571, "c": 6.669, "beta": 96.27}, "sites": [["Sr", "2a", 0, 0, 0], ["Sr", "4c", 0.2133, 0.5418, 0.2142], ["Se", "4c", 0.0948, 0.5424, 0.7354], ["Cl", "4c", 0.1611, 0.0514, 0.3755], ["O", "4c", 0.0269, 0.5883, 0.2261], ["O", "4c", 0.1315, 0.2993, 0.8839], ["O", "4c", 0.1514, 0.7669, 0.8867]], "relaxed_in": "r²SCAN", "starting_structure": "a calculated one from the Materials Project"}, "values": {"filled_shells": {"Se 4p": {"electrons_per_atom": 2.1, "centre_eV": -4.77, "lower_mark_eV": -5.9, "upper_mark_eV": -1.4}, "Cl 3p": {"electrons_per_atom": 5.8, "centre_eV": -1.88, "lower_mark_eV": -2.6, "upper_mark_eV": -1.2}, "O 2p": {"electrons_per_atom": 5.0, "centre_eV": -2.48, "lower_mark_eV": -5.5, "upper_mark_eV": -0.8}}, "shares_within_0.3_eV_of_the_valence_band_top_percent": {"O 2p": 75, "Se 4p": 10, "Cl 3p": 4, "Sr 4d": 2, "the rest": 10}, "shares_within_0.3_eV_of_the_conduction_band_bottom_percent": {"Se 4p": 43, "O 2p": 19, "Sr 4d": 17, "Cl 3p": 1, "the rest": 21}, "shares_of_the_highest_filled_state_percent": {"O 2p": 76, "Se 4p": 10, "Cl 3p": 3, "Sr 4d": 2, "the rest": 9}, "shares_of_the_lowest_empty_state_percent": {"Se 4p": 39, "Sr 4d": 25, "O 2p": 15, "Cl 3p": 1, "the rest": 19}}, "ground_state": {"method": "r²SCAN", "program": "our DFT code", "energy_above_hull_meV_per_atom": 0, "magnetic_order": "none"}, "run_times": {"this_property": ["Our DFT code, r²SCAN single point with density of states, 2 runs (13 atoms, 100 k-points, 1,089-point k-mesh for the density of states): 80 to 89 s each on 16 vCPUs (Intel Xeon).", "Of these, the runs added for the analysis of the shells (methods run: r²SCAN) used 21 vCPU-minutes.", "Of these, the runs added for the analysis of the band edges (methods run: r²SCAN) used 24 vCPU-minutes.", "A calculation may also rest on runs that weren't added for it."]}}